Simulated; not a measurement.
{"formula": "SrLaCoO4", "space_group": "I4mm", "property": "Pockels effect", "method": {"name": "r²SCAN perturbation theory for χ⁽²⁾ and the Raman tensors, and r²SCAN+U (U = 2.3 eV on Co) for the Born charges and the vibrations at Γ, in a clamped cell at 0 K and at low optical frequency", "program": "The DFT code, with our own scripts for combining those by Veithen, Gonze and Ghosez's formula", "known_error": "In our tests on three crystals whose gaps in r²SCAN are under 1.5 eV, CdSe's r was 0.9 times the measured one, GaAs's 1.4 times, and CuCl's had the wrong sign."}, "notes": ["r is in Voigt's notation, with x, y and z along a, b and c. Symmetry gives the entries that aren't listed, and all change sign in the inverted crystal.", "Each largest value is over all polarisations of the light and directions of the field. The field's sense, which isn't given, is the one that makes r positive, and its parts' signs follow that.", "A field E changes the refractive index n by −n³rE/2.", "The remaining notes are on the crystal's structure and ground state.", "In a compound of low-spin Fe, Co or Ni without moments, the gap in r²SCAN+U can be too wide as well as too narrow."], "structure": {"cell": {"a": 3.801, "c": 12.308}, "sites": [["Sr", "2a", 0, 0, 0], ["La", "2a", 0, 0, 0.2797], ["Co", "2a", 0, 0, 0.6352], ["O", "2a", 0, 0, 0.4755], ["O", "2a", 0, 0, 0.7988], ["O", "4b", 0, 0.5, 0.1455]], "relaxed_in": "r²SCAN+U (U = 2.3 eV on Co)", "starting_structure": "a calculated one from the Materials Project"}, "values": {"largest_r_pm_per_V": 7.1, "largest_n3r_pm_per_V": 111, "largest_n3r_over_the_permittivity_along_the_field_pm_per_V": 7.2, "of_the_largest_r": {"light_polarised": "at θ = 90° from z, at any φ", "field": "along c", "electrons_part_pm_per_V": 1.67, "ions_part_pm_per_V": 5.43, "clamped_permittivity_along_the_field": 15.4, "vibrations_that_give_most": [{"frequency_cm-1": 361, "part_pm_per_V": 7.66, "kinetic_energy": "70% on O and 27% on Co"}, {"frequency_cm-1": 213, "part_pm_per_V": -1.76, "kinetic_energy": "45% on Co, 40% on Sr and 13% on O"}]}, "r_pm_per_V": {"r13": 7.1, "r51": 2.89, "r33": 1.05}, "electrons_parts_pm_per_V": {"r13": 1.67, "r51": 1.8, "r33": 3.08}, "ions_parts_pm_per_V": {"r13": 5.43, "r51": 1.09, "r33": -2.03}, "refractive_indices_for_light_polarised": {"across c": 2.501, "along c": 2.415}}, "ground_state": {"method": "r²SCAN+U", "program": "dft", "energy_above_hull_meV_per_atom": 6, "magnetic_order": "none"}, "notes_on_the_results": {"notes": ["The electrons' response keeps r²SCAN's own gap, which is about 0.4 eV on its k-mesh, though a mesh can miss the band edges. The cell is clamped, as above its acoustic resonances, so the part that a piezoelectric strain adds is left out.", "The product n³r is largest for about the same light and field as r.", "The ratio of n³r to the clamped permittivity along the field is largest for about the same light and field as r.", "The third order and the refractive indices are calculated without the U, so their gap is usually narrower than the ground state's, and the electrons' response may be too large. With the U the electrons' mean linear susceptibility is 4.54, against 5.11 without it, which by Miller's rule would multiply χ⁽²⁾ by about 0.7. The clamped permittivity has the U, and so can be under n². Only with the U was the least direct gap checked to be wide enough for us to rely on the third order. The tests that give the known error had no crystal that needs a U.", "The remaining notes are on the crystal's structure and ground state.", "The crystal lies 6 meV per atom above another structure of this formula, one from our own calculations in space group C2/m."]}, "run_times": {"this_property": ["r²SCAN DFPT Raman tensors and χ⁽²⁾ with their ground state (7 atoms, 6×6×6 k-mesh, 13×13×13 k-mesh for the density and further k-points of its own for the field's response): 2.4 min on 16 vCPUs (AMD EPYC).", "r²SCAN+U DFPT Γ-point phonons, permittivity and Born charges with their ground state (7 atoms, 147 k-points, further k-points of its own for the field's response): 57 s on 4 vCPUs (AMD EPYC).", "Together these used 42 vCPU-minutes."]}}